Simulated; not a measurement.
{"material": "amorphous SiO₂/largely crystalline HfO₂ with an oxide layer of 75% Ca and 25% Sn", "family": "dipole layers between amorphous silica and largely crystalline hafnia", "design": {"dopant": "Sn", "codopant": "Ca", "share": 75}, "added_cations_1e14_per_cm2": {"Ca": 5.44, "Sn": 1.81}, "method": "Learned potentials made this structure. NEP89 quenched the two films, and PET-MAD relaxed them, and then, with every mass set to 25 u, melted the middle of the stack at 5000 K, held it at 3200 K for 4.5 ps, cooled it to 1400 K in 9 ps and then to 100 K, and relaxed it. r²SCAN at 500 eV (PAW, Γ point, dipole correction) then relaxed it for up to 12 steps, towards 0.12 eV/Å. Atoms tagged 0 stayed where the potentials put them, and those tagged 2 moved as one body. The undoped stacks' and crystalline oxides' values were calculated beforehand in the DFT code, with the same PAW files. A threshold shift is the vacuum step of a blank, which is the same stack with a layer of HfO₂, less this stack's.", "check_against_measurements": "This method missed its check: for six elements, differences between mean shifts were 0.32 V off, where 0.25 was allowed and predicting no change gives 0.44. That supports a large change's direction, and not its size. The other quantities are unchecked. No measured shift was compared for Ca. No measured shift was compared for Sn.", "limits": "There is no silicon channel, gate metal or fixed charge, and the layer was put at the interface by hand. The potentials have no explicit long-range electrostatics. PET-MAD's energies favour large dipoles more than r²SCAN's do, so it probably exaggerates differences between layers. The slab's free faces can set its gap. The melt's height is fixed by an assumed volume for each oxide, which the added thickness mostly repeats.", "note": "This is one small glass. Its step scatters from glass to glass by 0.6 to 1.2 V, depending on the layer, so only the mean of many is a prediction. A state's shares are as the DFT code divides it among the atoms, and another division would give other shares.", "zero_of_the_shifts": "The blank only adds HfO₂ to HfO₂, which should shift nothing, yet its vacuum step lies 0.26 ± 0.05 V from that of the stack with no layer, for an unknown cause. So the zero of these shifts is unsure by about that much, and those from the blank were mostly more negative than the measured ones.", "threshold_shift_of_all_cells_V": {"mean": -0.666, "standard_error": 0.08, "cells": 123, "mean_from_the_stack_with_no_layer": -0.394}, "r2SCAN": {"vacuum_step_hafnia_less_silica_eV": -1.294, "slab_gap_eV": 3.03, "highest_filled_state_shares": {"Si": 0.04, "O": 0.94, "Hf": 0.0, "Ca": 0.02, "Sn": 0.0}, "lowest_empty_state_shares": {"Si": 0.0, "O": 0.55, "Hf": 0.13, "Ca": 0.01, "Sn": 0.31}, "threshold_shift_V": -0.079, "largest_force_left_eV_per_angstrom": 0.086, "dopants": {"Ca": {"effective_coordination_number": 4.23, "oxygen_bond_angstrom": 2.326, "share_of_its_oxygens_on_Si": 0.61, "share_of_its_oxygens_on_Hf": 0.39}, "Sn": {"effective_coordination_number": 5.35, "oxygen_bond_angstrom": 2.055, "share_of_its_oxygens_on_Si": 0.1, "share_of_its_oxygens_on_Hf": 0.8}}, "Si_O_Si_bridges": 42, "oxygens_on_one_Si": 12, "O_O_bonds": 0}, "structure_from_the_learned_potentials": {"cell_angstrom": [10.5, 10.5, 29.0], "elements": "Si Si Si O Si O Si O O O O Si Si Si Si O O Si O Si Si O O Si O Si O O Si O O Si O Si O Si Si O Si Si Si O O O O O O O O Si O O O O Si O O O O O O O O O O O O O O O O O O Hf Hf O O O O O O O O O Hf O O O O O O O O Hf O O O Hf O Hf O O Hf O Hf Hf Hf O O O Hf O O Hf Hf O O Hf O O Hf Hf O O O Hf Hf O O Hf Hf O Hf O O O O Hf Hf O O Hf O O Ca Sn O O O O O Ca Ca O O O Ca Ca O O Ca Sn", "tags": "101111000111011101011101101001101000010001110000010101001001000001010111211112112111222122212111221211221122222222112222112121111211212112121221111111111111111111", "positions_angstrom": [[2.092, 3.252, 12.542], [4.583, 10.281, 6.317], [7.311, 6.904, 11.021], [2.232, 1.626, 12.603], [3.34, 8.872, 13.461], [8.174, 3.902, 10.319], [7.96, 3.932, 8.702], [3.571, 0.845, 5.559], [2.392, 4.998, 7.821], [0.05, 2.534, 15.28], [6.089, 6.853, 9.944], [8.317, 8.769, 13.017], [2.43, 1.911, 6.076], [5.98, 8.582, 14.714], [4.672, 2.811, 10.79], [0.695, 0.464, 11.048], [4.439, 0.126, 7.92], [1.546, 3.272, 15.453], [9.932, 1.533, 7.575], [7.136, 4.064, 11.583], [9.793, 10.252, 10.925], [3.305, 3.609, 11.437], [4.771, 2.489, 9.097], [2.235, 0.48, 11.477], [7.225, 5.661, 12.068], [3.667, 1.329, 8.721], [3.146, 6.461, 9.858], [2.744, 3.464, 5.647], [8.448, 7.494, 6.873], [7.272, 8.286, 11.842], [3.029, 0.824, 10.109], [3.612, 7.319, 6.604], [2.973, 7.307, 13.464], [7.721, 10.218, 6.135], [0.664, 5.128, 5.955], [2.115, 6.365, 8.652], [6.062, 6.389, 8.342], [5.635, 4.131, 10.962], [2.249, 4.91, 6.196], [8.604, 1.15, 8.429], [9.87, 1.815, 5.971], [5.178, 1.664, 11.745], [10.155, 8.767, 10.403], [8.781, 6.614, 10.406], [9.361, 3.34, 5.634], [0.924, 1.578, 5.506], [7.606, 2.42, 8.244], [9.434, 7.773, 8.151], [8.337, 8.736, 5.833], [9.94, 7.402, 9.59], [4.711, 6.505, 7.482], [0.784, 4.064, 12.204], [7.852, 10.403, 7.748], [9.058, 10.102, 12.387], [9.651, 4.77, 6.377], [9.295, 4.494, 7.95], [0.657, 6.411, 9.384], [6.132, 10.405, 5.79], [3.072, 6.178, 5.547], [7.552, 3.193, 12.825], [4.128, 8.732, 6.017], [7.008, 7.414, 7.567], [8.808, 6.131, 6.043], [6.715, 4.896, 8.332], [2.352, 7.602, 7.613], [4.974, 9.093, 13.513], [8.712, 0.802, 5.392], [2.778, 9.613, 12.129], [2.51, 1.845, 7.703], [8.899, 0.681, 9.946], [6.535, 7.127, 14.809], [1.311, 4.75, 16.165], [8.755, 1.711, 23.535], [3.248, 7.007, 19.43], [8.464, 10.498, 19.368], [7.371, 8.741, 19.597], [2.035, 10.405, 17.728], [8.724, 3.462, 21.58], [4.65, 5.164, 19.926], [7.781, 1.814, 15.838], [1.07, 8.697, 23.608], [5.288, 9.101, 16.093], [7.154, 6.973, 17.786], [1.88, 7.013, 17.725], [4.879, 5.199, 22.065], [8.758, 8.703, 23.544], [8.722, 10.45, 21.588], [2.136, 8.719, 19.618], [5.999, 3.453, 21.768], [3.509, 1.704, 23.547], [8.727, 6.961, 21.579], [4.558, 1.702, 20.018], [0.754, 6.956, 21.779], [3.468, 3.39, 19.515], [9.074, 5.098, 15.036], [7.329, 3.843, 17.424], [3.51, 8.694, 23.535], [7.468, 6.952, 23.161], [7.252, 10.299, 17.605], [10.134, 5.207, 22.066], [9.926, 5.122, 19.893], [4.648, 0.199, 17.926], [7.463, 3.457, 23.161], [3.475, 6.933, 21.587], [8.502, 6.968, 19.452], [3.34, 10.458, 19.515], [10.135, 8.702, 22.078], [3.469, 10.456, 21.59], [3.47, 3.444, 21.581], [3.508, 5.19, 23.541], [10.135, 1.705, 22.073], [1.068, 1.705, 23.603], [1.065, 5.205, 23.599], [7.466, 10.454, 23.169], [5.914, 8.694, 18.095], [9.856, 6.807, 17.972], [0.747, 3.455, 21.782], [2.219, 10.451, 23.178], [6.319, 8.7, 23.592], [0.748, 10.452, 21.795], [8.543, 3.485, 19.45], [3.509, 0.365, 16.176], [6.314, 5.204, 23.59], [2.161, 5.35, 19.702], [8.755, 5.211, 23.532], [0.815, 5.209, 18.229], [6.263, 1.77, 17.332], [2.749, 9.565, 14.833], [9.886, 1.759, 19.902], [2.218, 6.947, 23.172], [0.601, 8.671, 18.104], [4.898, 3.432, 17.968], [4.878, 1.704, 22.071], [9.872, 8.718, 19.807], [6.316, 1.71, 23.594], [7.39, 1.797, 19.183], [2.072, 1.517, 19.81], [4.886, 8.698, 22.068], [0.835, 1.68, 18.315], [5.994, 10.454, 21.784], [0.02, 8.604, 16.159], [2.219, 3.451, 23.17], [6.0, 6.949, 21.77], [7.383, 5.187, 19.678], [9.552, 5.252, 12.848], [8.882, 3.466, 16.007], [4.66, 6.863, 17.946], [2.277, 2.005, 16.238], [9.877, 3.399, 17.837], [1.859, 3.424, 18.299], [2.447, 3.612, 14.125], [3.928, 5.954, 11.67], [9.236, 10.488, 15.768], [9.265, 7.61, 13.539], [7.42, 9.51, 14.265], [4.69, 8.743, 19.813], [1.701, 7.098, 15.383], [6.346, 1.423, 13.579], [5.105, 1.442, 15.649], [9.942, 0.102, 17.932], [8.57, 7.064, 15.794], [5.92, 5.238, 18.248]]}, "structure_after_r2SCAN": {"cell_angstrom": [10.5, 10.5, 29.0], "elements": "Si Si Si O Si O Si O O O O Si Si Si Si O O Si O Si Si O O Si O Si O O Si O O Si O Si O Si Si O Si Si Si O O O O O O O O Si O O O O Si O O O O O O O O O O O O O O O O O O Hf Hf O O O O O O O O O Hf O O O O O O O O Hf O O O Hf O Hf O O Hf O Hf Hf Hf O O O Hf O O Hf Hf O O Hf O O Hf Hf O O O Hf Hf O O Hf Hf O Hf O O O O Hf Hf O O Hf O O Ca Sn O O O O O Ca Ca O O O Ca Ca O O Ca Sn", "tags": "101111000111011101011101101001101000010001110000010101001001000001010111211112112111222122212111221211221122222222112222112121111211212112121221111111111111111111", "positions_angstrom": [[2.152, 3.167, 12.376], [4.583, 10.281, 6.317], [7.334, 6.924, 10.979], [2.328, 1.55, 12.585], [3.515, 8.794, 13.3], [8.192, 3.926, 10.316], [7.96, 3.932, 8.702], [3.571, 0.845, 5.559], [2.392, 4.998, 7.821], [0.352, 2.519, 15.063], [6.09, 6.859, 9.935], [8.457, 8.77, 12.881], [2.43, 1.911, 6.076], [6.156, 8.508, 14.537], [4.745, 2.771, 10.755], [0.781, 0.444, 10.982], [4.439, 0.126, 7.92], [1.828, 3.295, 15.22], [9.932, 1.533, 7.575], [7.164, 4.107, 11.586], [9.861, 10.281, 10.878], [3.331, 3.513, 11.266], [4.771, 2.489, 9.097], [2.311, 0.417, 11.444], [7.226, 5.707, 12.046], [3.667, 1.329, 8.721], [3.148, 6.448, 9.854], [2.744, 3.464, 5.647], [8.448, 7.494, 6.873], [7.39, 8.352, 11.71], [3.098, 0.79, 10.101], [3.612, 7.319, 6.604], [3.115, 7.238, 13.299], [7.721, 10.218, 6.135], [0.664, 5.128, 5.955], [2.115, 6.365, 8.652], [6.062, 6.389, 8.342], [5.664, 4.123, 10.975], [2.249, 4.91, 6.196], [8.604, 1.15, 8.429], [9.87, 1.815, 5.971], [5.316, 1.649, 11.701], [10.148, 8.772, 10.387], [8.797, 6.581, 10.366], [9.361, 3.34, 5.634], [0.924, 1.578, 5.506], [7.606, 2.42, 8.244], [9.434, 7.773, 8.151], [8.337, 8.736, 5.833], [9.949, 7.403, 9.578], [4.711, 6.505, 7.482], [0.793, 3.868, 12.022], [7.852, 10.403, 7.748], [9.163, 10.17, 12.361], [9.651, 4.77, 6.377], [9.295, 4.494, 7.95], [0.664, 6.411, 9.392], [6.132, 10.405, 5.79], [3.072, 6.178, 5.547], [7.671, 3.268, 12.814], [4.128, 8.732, 6.017], [7.008, 7.414, 7.567], [8.808, 6.131, 6.043], [6.715, 4.896, 8.332], [2.352, 7.602, 7.613], [5.152, 8.946, 13.305], [8.712, 0.802, 5.392], [2.875, 9.528, 12.004], [2.51, 1.845, 7.703], [8.929, 0.705, 9.944], [6.71, 7.054, 14.668], [1.588, 4.762, 15.926], [9.15, 1.757, 23.232], [3.6, 7.042, 19.136], [8.811, 10.545, 19.069], [7.737, 8.782, 19.326], [2.352, 10.453, 17.454], [9.12, 3.508, 21.277], [5.026, 5.2, 19.629], [8.106, 1.826, 15.582], [1.466, 8.743, 23.305], [5.482, 9.116, 15.881], [7.49, 7.028, 17.528], [2.208, 7.043, 17.446], [5.274, 5.245, 21.762], [9.154, 8.749, 23.241], [9.117, 10.496, 21.285], [2.495, 8.759, 19.323], [6.394, 3.499, 21.465], [3.904, 1.75, 23.244], [9.123, 7.007, 21.276], [4.942, 1.75, 19.718], [1.15, 7.002, 21.476], [3.816, 3.419, 19.219], [9.425, 5.13, 14.762], [7.634, 3.885, 17.107], [3.906, 8.74, 23.232], [7.864, 6.998, 22.858], [7.553, 10.337, 17.345], [10.53, 5.253, 21.763], [10.29, 5.163, 19.609], [4.968, 0.277, 17.657], [7.859, 3.503, 22.858], [3.871, 6.979, 21.284], [8.862, 7.012, 19.164], [3.685, 10.504, 19.233], [10.53, 8.748, 21.775], [3.865, 10.502, 21.287], [3.866, 3.49, 21.278], [3.904, 5.236, 23.238], [10.531, 1.751, 21.77], [1.463, 1.751, 23.3], [1.461, 5.251, 23.296], [7.862, 10.5, 22.866], [6.259, 8.735, 17.843], [10.183, 6.824, 17.668], [1.142, 3.501, 21.479], [2.615, 10.497, 22.875], [6.715, 8.746, 23.289], [1.144, 10.498, 21.492], [8.887, 3.527, 19.173], [3.827, 0.37, 15.917], [6.709, 5.25, 23.287], [2.532, 5.382, 19.42], [9.151, 5.257, 23.228], [1.153, 5.244, 17.977], [6.574, 1.803, 17.06], [2.988, 9.538, 14.655], [10.252, 1.797, 19.612], [2.614, 6.993, 22.868], [0.95, 8.721, 17.805], [5.224, 3.474, 17.669], [5.274, 1.75, 21.768], [10.24, 8.76, 19.499], [6.712, 1.756, 23.291], [7.753, 1.85, 18.89], [2.444, 1.574, 19.519], [5.282, 8.744, 21.765], [1.168, 1.72, 18.045], [6.389, 10.5, 21.481], [0.305, 8.636, 15.881], [2.614, 3.497, 22.866], [6.396, 6.995, 21.467], [7.74, 5.225, 19.367], [9.683, 5.234, 12.542], [9.181, 3.496, 15.72], [5.009, 6.894, 17.664], [2.629, 2.051, 15.946], [10.187, 3.442, 17.55], [2.191, 3.46, 18.021], [2.631, 3.708, 13.856], [4.002, 5.858, 11.614], [9.64, 10.56, 15.431], [9.438, 7.606, 13.307], [7.578, 9.442, 14.15], [5.05, 8.792, 19.525], [1.829, 7.006, 15.13], [6.641, 1.37, 13.426], [5.418, 1.451, 15.383], [10.265, 0.154, 17.622], [8.821, 7.072, 15.556], [6.261, 5.275, 17.942]]}, "run_times": ["melt and quench of 2 cells with the learned potential PET-MAD, 64 runs (162 atoms): 1,901 to 6,134 s each on 4 vCPUs (AMD EPYC, Intel Xeon).", "r²SCAN relaxation, 128 runs (162 atoms): 123 to 1,045 s each on 16 vCPUs (AMD EPYC, Intel Xeon).", "HSE06 single point, 4 runs (162 atoms): 644 to 1,051 s each on 16 vCPUs (Intel Xeon)."]}